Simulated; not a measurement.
{"material": "amorphous SiO₂/largely crystalline HfO₂ with an oxide layer of 75% Ti and 25% Li", "family": "dipole layers between amorphous silica and largely crystalline hafnia", "design": {"dopant": "Li", "codopant": "Ti", "share": 75}, "added_cations_1e14_per_cm2": {"Li": 1.81, "Ti": 5.44}, "method": "Learned potentials made this structure. NEP89 quenched the two films, and PET-MAD relaxed them, and then, with every mass set to 25 u, melted the middle of the stack at 5000 K, held it at 3200 K for 4.5 ps, cooled it to 1400 K in 9 ps and then to 100 K, and relaxed it. r²SCAN at 500 eV (PAW, Γ point, dipole correction) then relaxed it for up to 12 steps, towards 0.12 eV/Å. Atoms tagged 0 stayed where the potentials put them, and those tagged 2 moved as one body. The undoped stacks' and crystalline oxides' values were calculated beforehand in the DFT code, with the same PAW files. A threshold shift is the vacuum step of a blank, which is the same stack with a layer of HfO₂, less this stack's.", "check_against_measurements": "This method missed its check: for six elements, differences between mean shifts were 0.32 V off, where 0.25 was allowed and predicting no change gives 0.44. That supports a large change's direction, and not its size. The other quantities are unchecked. No measured shift was compared for Li. Measured with Ti alone, in other stacks: about +0.25 V for 1 nm of its oxide (Maeng et al., Applied Physics Letters 96, 082905, 2010).", "limits": "There is no silicon channel, gate metal or fixed charge, and the layer was put at the interface by hand. The potentials have no explicit long-range electrostatics. PET-MAD's energies favour large dipoles more than r²SCAN's do, so it probably exaggerates differences between layers. The slab's free faces can set its gap. The melt's height is fixed by an assumed volume for each oxide, which the added thickness mostly repeats.", "note": "This is one small glass. Its step scatters from glass to glass by 0.6 to 1.2 V, depending on the layer, so only the mean of many is a prediction. A state's shares are as the DFT code divides it among the atoms, and another division would give other shares.", "zero_of_the_shifts": "The blank only adds HfO₂ to HfO₂, which should shift nothing, yet its vacuum step lies 0.26 ± 0.05 V from that of the stack with no layer, for an unknown cause. So the zero of these shifts is unsure by about that much, and those from the blank were mostly more negative than the measured ones.", "threshold_shift_of_all_cells_V": {"mean": -0.454, "standard_error": 0.077, "cells": 128, "mean_from_the_stack_with_no_layer": -0.189}, "r2SCAN": {"vacuum_step_hafnia_less_silica_eV": -1.156, "slab_gap_eV": 3.474, "highest_filled_state_shares": {"O": 0.95, "Si": 0.0, "Hf": 0.05, "Ti": 0.0, "Li": 0.0}, "lowest_empty_state_shares": {"O": 0.2, "Si": 0.01, "Hf": 0.02, "Ti": 0.77, "Li": 0.0}, "threshold_shift_V": 0.19, "largest_force_left_eV_per_angstrom": 0.113, "dopants": {"Li": {"effective_coordination_number": 2.71, "oxygen_bond_angstrom": 1.973, "share_of_its_oxygens_on_Si": 0.83, "share_of_its_oxygens_on_Hf": 0.33}, "Ti": {"effective_coordination_number": 4.46, "oxygen_bond_angstrom": 1.881, "share_of_its_oxygens_on_Si": 0.42, "share_of_its_oxygens_on_Hf": 0.62}}, "Si_O_Si_bridges": 41, "oxygens_on_one_Si": 15, "O_O_bonds": 0}, "HSE06_on_that_structure": {"vacuum_step_hafnia_less_silica_eV": -1.258, "slab_gap_eV": 4.803}, "structure_from_the_learned_potentials": {"cell_angstrom": [10.5, 10.5, 29.0], "elements": "O Si Si Si O O O Si O O O O O O O Si O O Si Si O O Si O O Si O O Si O Si O Si O Si O O O Si O O O O O Si Si O O O Si O O O O Si O O Si O O O O O Si O Si O Si Si Si O O O O Hf O O O Hf Hf O Hf O Hf Hf O O Hf O O O O Hf O O O O Hf Hf O O O Hf O O Hf O O O O Hf O Hf Hf O O Hf Hf Hf O O O O O O O O O Hf O O Hf Hf Hf Hf O O O O Hf O O O O O O O O Ti O Ti O O Ti O Ti Li O O Ti O Li Ti O O", "tags": "000101011001010100111011011100010111100000010000100101010111101011000101121212111112222212121112122222221121222112121211212212111121221211222111111111111111111111111", "positions_angstrom": [[7.743, 0.365, 5.788], [9.655, 6.299, 8.406], [7.18, 1.645, 6.663], [6.929, 3.948, 12.089], [1.966, 5.513, 5.99], [2.316, 3.672, 9.765], [10.245, 7.582, 7.621], [1.911, 8.806, 10.447], [0.562, 8.205, 11.155], [6.762, 8.245, 5.593], [7.498, 1.3, 8.24], [5.088, 8.704, 14.8], [8.402, 5.485, 7.756], [6.704, 10.058, 12.827], [0.429, 5.288, 8.328], [4.918, 2.157, 15.531], [3.124, 0.401, 7.014], [3.268, 7.054, 7.752], [10.341, 5.122, 13.481], [4.862, 4.933, 16.718], [6.813, 4.588, 13.639], [9.973, 4.476, 6.036], [4.38, 7.089, 11.216], [2.686, 9.362, 18.408], [5.882, 6.712, 7.58], [8.463, 6.454, 11.296], [5.263, 8.433, 11.391], [7.193, 10.003, 10.321], [1.796, 0.036, 7.884], [5.55, 1.588, 6.463], [4.544, 6.226, 8.338], [2.931, 7.607, 10.764], [3.195, 3.532, 8.43], [9.212, 6.653, 9.894], [9.621, 2.573, 11.787], [9.532, 3.865, 18.337], [10.239, 3.637, 12.844], [1.057, 1.199, 8.778], [6.973, 10.341, 8.79], [4.412, 6.795, 5.454], [4.245, 4.676, 7.956], [9.366, 8.758, 5.602], [4.045, 2.17, 8.539], [5.973, 9.179, 18.088], [7.913, 9.271, 6.182], [8.308, 4.665, 6.358], [7.144, 5.593, 5.555], [2.264, 9.379, 8.929], [10.203, 1.062, 12.124], [2.872, 6.86, 6.174], [5.365, 10.351, 8.432], [4.875, 6.285, 9.901], [7.734, 9.245, 7.831], [1.952, 2.036, 11.39], [6.051, 6.814, 5.969], [7.752, 7.832, 11.71], [7.751, 3.126, 6.332], [6.733, 9.067, 11.568], [4.401, 0.598, 14.86], [2.437, 8.406, 13.411], [9.497, 6.172, 12.52], [1.903, 3.441, 7.418], [4.412, 6.106, 12.5], [0.908, 4.65, 6.895], [2.094, 10.127, 11.356], [1.322, 0.759, 12.172], [0.64, 10.018, 6.913], [0.274, 8.526, 6.422], [4.538, 0.976, 7.581], [1.251, 2.43, 9.933], [1.712, 7.989, 5.784], [4.136, 1.803, 17.056], [0.847, 5.829, 17.61], [2.2, 5.771, 21.725], [7.568, 10.457, 18.687], [10.173, 2.276, 21.518], [7.636, 9.931, 15.502], [2.201, 9.272, 21.728], [5.368, 2.194, 18.832], [2.462, 0.845, 18.011], [10.349, 8.4, 14.237], [10.277, 5.623, 19.37], [8.878, 2.982, 16.002], [3.667, 9.27, 23.125], [6.331, 0.528, 22.023], [7.446, 2.279, 21.726], [4.918, 5.777, 21.541], [6.331, 7.526, 22.024], [9.141, 0.181, 17.346], [4.962, 0.524, 23.498], [1.214, 3.128, 15.236], [7.777, 4.028, 23.542], [10.333, 9.392, 19.354], [0.353, 8.672, 17.474], [0.885, 3.963, 19.976], [7.444, 9.277, 21.729], [2.018, 0.117, 16.158], [3.666, 2.27, 23.125], [8.923, 2.276, 23.106], [10.216, 7.526, 23.473], [7.775, 0.529, 23.541], [10.172, 5.775, 21.518], [3.666, 5.771, 23.123], [4.918, 9.276, 21.542], [0.708, 7.54, 19.809], [9.478, 9.054, 15.894], [2.518, 7.52, 23.542], [6.494, 1.62, 15.114], [2.519, 4.021, 23.541], [4.962, 7.522, 23.499], [1.087, 0.521, 22.006], [5.641, 3.541, 16.422], [0.064, 4.096, 16.548], [1.087, 4.021, 22.004], [8.425, 6.067, 19.072], [2.518, 0.52, 23.546], [4.777, 5.728, 19.426], [8.923, 5.775, 23.106], [10.285, 2.296, 19.363], [1.09, 0.588, 19.709], [10.217, 4.022, 23.474], [5.846, 5.971, 17.579], [10.214, 0.526, 23.474], [4.962, 4.024, 23.5], [5.93, 7.411, 19.886], [4.919, 2.278, 21.543], [6.247, 0.679, 19.962], [9.836, 0.706, 15.06], [4.472, 9.109, 19.412], [3.439, 7.236, 19.118], [2.201, 2.27, 21.728], [7.318, 7.316, 18.108], [1.086, 7.522, 22.004], [8.922, 9.275, 23.106], [3.21, 9.308, 14.947], [7.446, 5.776, 21.727], [8.358, 7.552, 16.479], [5.795, 3.947, 19.77], [7.777, 7.525, 23.54], [6.331, 4.027, 22.024], [10.172, 9.276, 21.518], [0.932, 2.196, 17.62], [9.072, 0.68, 19.813], [4.258, 3.077, 14.294], [2.703, 7.815, 16.261], [4.534, 5.578, 15.276], [1.849, 0.693, 13.686], [3.943, 0.783, 19.355], [0.882, 7.647, 12.956], [8.494, 8.694, 19.111], [6.108, 10.159, 14.53], [3.786, 4.693, 17.921], [10.229, 2.895, 10.296], [1.931, 7.565, 17.793], [1.27, 5.868, 13.391], [4.923, 4.762, 13.659], [7.894, 4.416, 15.176], [8.008, 2.722, 11.899], [6.98, 1.629, 17.696], [8.163, 1.375, 16.067], [9.768, 5.153, 14.994], [3.934, 2.439, 12.32], [0.988, 1.358, 15.198], [5.383, 3.57, 11.924], [7.469, 5.182, 11.169]]}, "structure_after_r2SCAN": {"cell_angstrom": [10.5, 10.5, 29.0], "elements": "O Si Si Si O O O Si O O O O O O O Si O O Si Si O O Si O O Si O O Si O Si O Si O Si O O O Si O O O O O Si Si O O O Si O O O O Si O O Si O O O O O Si O Si O Si Si Si O O O O Hf O O O Hf Hf O Hf O Hf Hf O O Hf O O O O Hf O O O O Hf Hf O O O Hf O O Hf O O O O Hf O Hf Hf O O Hf Hf Hf O O O O O O O O O Hf O O Hf Hf Hf Hf O O O O Hf O O O O O O O O Ti O Ti O O Ti O Ti Li O O Ti O Li Ti O O", "tags": "000101011001010100111011011100010111100000010000100101010111101011000101121212111112222212121112122222221121222112121211212212111121221211222111111111111111111111111", "positions_angstrom": [[7.743, 0.365, 5.788], [9.655, 6.299, 8.406], [7.18, 1.645, 6.663], [6.968, 3.928, 12.082], [1.966, 5.513, 5.99], [2.319, 3.67, 9.766], [10.245, 7.582, 7.621], [1.93, 8.799, 10.445], [0.587, 8.198, 11.155], [6.762, 8.245, 5.593], [7.498, 1.3, 8.24], [5.161, 8.708, 14.832], [8.402, 5.485, 7.756], [6.725, 10.055, 12.805], [0.429, 5.288, 8.328], [4.984, 2.149, 15.529], [3.124, 0.401, 7.014], [3.268, 7.054, 7.752], [10.397, 5.119, 13.475], [4.981, 4.916, 16.737], [6.875, 4.568, 13.633], [9.973, 4.476, 6.036], [4.399, 7.082, 11.21], [2.795, 9.334, 18.411], [5.882, 6.712, 7.58], [8.495, 6.438, 11.309], [5.28, 8.43, 11.367], [7.215, 9.99, 10.311], [1.796, 0.036, 7.884], [5.55, 1.588, 6.463], [4.544, 6.226, 8.338], [2.947, 7.595, 10.757], [3.195, 3.532, 8.43], [9.246, 6.64, 9.904], [9.655, 2.561, 11.804], [9.632, 3.835, 18.367], [10.284, 3.629, 12.848], [1.057, 1.199, 8.778], [6.973, 10.341, 8.79], [4.412, 6.795, 5.454], [4.245, 4.676, 7.956], [9.366, 8.758, 5.602], [4.045, 2.17, 8.539], [6.058, 9.155, 18.107], [7.913, 9.271, 6.182], [8.308, 4.665, 6.358], [7.144, 5.593, 5.555], [2.264, 9.379, 8.929], [10.243, 1.053, 12.148], [2.872, 6.86, 6.174], [5.365, 10.351, 8.432], [4.885, 6.273, 9.896], [7.734, 9.245, 7.831], [1.976, 2.03, 11.393], [6.051, 6.814, 5.969], [7.761, 7.81, 11.699], [7.751, 3.126, 6.332], [6.751, 9.053, 11.556], [4.454, 0.6, 14.831], [2.526, 8.401, 13.38], [9.512, 6.157, 12.544], [1.903, 3.441, 7.418], [4.456, 6.11, 12.499], [0.908, 4.65, 6.895], [2.122, 10.126, 11.34], [1.36, 0.745, 12.176], [0.64, 10.018, 6.913], [0.274, 8.526, 6.422], [4.538, 0.976, 7.581], [1.263, 2.418, 9.939], [1.712, 7.989, 5.784], [4.211, 1.773, 17.045], [0.946, 5.802, 17.62], [2.277, 5.738, 21.747], [7.644, 10.444, 18.709], [10.25, 2.242, 21.54], [7.747, 9.937, 15.427], [2.278, 9.238, 21.75], [5.462, 2.18, 18.822], [2.55, 0.806, 18.014], [10.44, 8.384, 14.256], [10.386, 5.589, 19.388], [8.964, 2.959, 16.026], [3.744, 9.237, 23.147], [6.408, 0.494, 22.045], [7.523, 2.245, 21.748], [4.996, 5.743, 21.563], [6.408, 7.492, 22.045], [9.186, 0.164, 17.338], [5.039, 0.491, 23.52], [1.304, 3.116, 15.238], [7.854, 3.994, 23.564], [10.412, 9.356, 19.39], [0.429, 8.661, 17.5], [0.986, 3.926, 19.997], [7.521, 9.244, 21.75], [2.107, 0.081, 16.164], [3.744, 2.236, 23.147], [9.0, 2.242, 23.128], [10.293, 7.492, 23.494], [7.852, 0.495, 23.563], [10.249, 5.741, 21.54], [3.743, 5.737, 23.145], [4.995, 9.242, 21.564], [0.801, 7.505, 19.829], [9.562, 9.041, 15.903], [2.596, 7.486, 23.563], [6.557, 1.606, 15.12], [2.596, 3.987, 23.563], [5.039, 7.488, 23.52], [1.164, 0.487, 22.028], [5.73, 3.513, 16.443], [0.16, 4.062, 16.563], [1.164, 3.987, 22.025], [8.544, 6.053, 19.075], [2.595, 0.487, 23.568], [4.862, 5.702, 19.447], [9.0, 5.741, 23.127], [10.386, 2.265, 19.375], [1.182, 0.552, 19.712], [10.294, 3.989, 23.496], [5.96, 5.934, 17.609], [10.291, 0.492, 23.496], [5.039, 3.991, 23.521], [6.023, 7.375, 19.905], [4.996, 2.244, 21.564], [6.337, 0.679, 19.981], [9.942, 0.689, 15.08], [4.565, 9.085, 19.426], [3.534, 7.212, 19.122], [2.278, 2.236, 21.749], [7.416, 7.295, 18.135], [1.163, 7.488, 22.025], [9.0, 9.242, 23.128], [3.281, 9.293, 14.927], [7.523, 5.742, 21.748], [8.418, 7.571, 16.491], [5.881, 3.916, 19.791], [7.854, 7.492, 23.562], [6.408, 3.993, 22.046], [10.249, 9.242, 21.54], [1.028, 2.176, 17.628], [9.165, 0.658, 19.814], [4.326, 3.09, 14.308], [2.75, 7.808, 16.246], [4.669, 5.575, 15.299], [1.918, 0.662, 13.677], [4.046, 0.759, 19.34], [0.959, 7.65, 12.95], [8.574, 8.685, 19.134], [6.171, 10.164, 14.522], [3.889, 4.676, 17.925], [10.244, 2.878, 10.307], [2.011, 7.546, 17.796], [1.325, 5.854, 13.342], [4.99, 4.771, 13.665], [7.991, 4.388, 15.158], [8.044, 2.696, 11.912], [7.048, 1.596, 17.691], [8.237, 1.345, 16.062], [9.869, 5.129, 15.006], [3.938, 2.481, 12.337], [1.091, 1.344, 15.211], [5.424, 3.561, 11.923], [7.514, 5.157, 11.161]]}, "run_times": ["melt and quench of 2 cells with the learned potential PET-MAD, 64 runs (165 atoms): 2,270 to 5,485 s each on 4 vCPUs (AMD EPYC, Intel Xeon).", "r²SCAN relaxation, 128 runs (165 atoms): 124 to 843 s each on 16 vCPUs (AMD EPYC, Intel Xeon).", "HSE06 single point, 4 runs (165 atoms): 485 to 1,230 s each on 16 vCPUs (AMD EPYC, Intel Xeon)."]}